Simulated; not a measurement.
{"material": "amorphous Sc₀.₇Hf₀.₃O₁N₀.₄₃ on 4H-SiC", "family": "amorphous insulators on GaN and silicon carbide", "design": {"channel": "4H-SiC", "host": "Sc", "guest": "Hf", "share": 0.3, "nitrogen": 0.3}, "what": "one periodic stack of amorphous Sc₀.₇Hf₀.₃O₁N₀.₄₃ and 4H-SiC(0001), with two interfaces", "formula": "Hf12Sc28C120H24N20O48Si120", "method": "Quenched from the melt with the learned potential PET-MAD, and partly relaxed in r²SCAN with the channel's inner planes held. The barriers use this stack's line-up, HSE06 edges for the channel, and dielectric-dependent PBE0 edges for the vibrating glass. The channel is two mirrored halves, whose backs are capped with hydrogen and face each other across a gap.", "check_against_measurements": {"summary": "Barriers for holes were compared with 18 photoemission values from three groups, mostly of simple oxides on GaN. A change of insulator within one group's values was 0.63 eV off, against 1.03 eV for predicting no change, but among the metal oxides alone it was hardly better than predicting no change. Barriers for electrons failed the same check (1.6 eV off, no better than no change), and oxynitrides, the interface's own dipole and the other properties are unchecked.", "properties": {"barrier for holes": {"bar": "missed, with an error in a change of 0.63 eV, where 0.5 was allowed and predicting no change gives 1.03", "least_change_taken_as_resolved": "0.65 eV"}}, "failed": {"barrier for electrons": "an error in a change of 1.63 eV, against a bar of 0.50 and 1.60 for predicting no change"}}, "known_limit": "Against 12 measured cases on GaN and SiC, ten of this method's conduction edges were within about 0.8 eV, as often high as low. MgO's was about 3 eV too low, and that of an oxide of Al and Ti 1.5 eV too high. So a change in the barrier for electrons between insulators was no better than predicting none.", "caveats": ["By our own rule, a cell is partly crystallised if its cations' strongest Bragg peak is over half a perfect crystal's. Glassy ones have 0.15 to 0.4 of it, and some lie between.", "The hybrid's gaps of these glasses can miss those of real films by about 2 eV either way. Silica's is 9.9 eV against a measured 8.9 (Afanas'ev and Stesmans, 2000), and MgO's barriers on GaN are 2.3 eV for holes and 0.1 for electrons, against a measured 1.2 and 2.8 (Supardan and colleagues, 2019)."], "quench_ps": 13.8, "partly_crystallised": false, "strongest_bragg_peak_of_the_cations": 0.282, "barriers_ev": {"electrons": -0.1, "holes": 1.188}, "r2scan_gap_at_one_k_point_ev": 2.11, "largest_force_left_ev_angstrom": 0.056, "structure_from_learned_potential": {"lattice_angstrom": [[9.228, 5.328, 0.0], [-9.228, 5.328, 0.0], [0.0, 0.0, 44.072]], "sites_fractional": [["Si", 0.9969, 0.5035, 0.6224], ["Si", 0.162, 0.8358, 0.622], ["Si", 0.9946, 0.0013, 0.6216], ["Si", 0.1656, 0.3382, 0.6211], ["Si", 0.3326, 0.6712, 0.6237], ["Si", 0.3292, 0.1695, 0.6226], ["Si", 0.4981, 0.5038, 0.6223], ["Si", 0.6659, 0.8375, 0.6243], ["Si", 0.496, 0.0001, 0.6211], ["Si", 0.6657, 0.3347, 0.6207], ["Si", 0.8269, 0.6652, 0.6231], ["Si", 0.8367, 0.1712, 0.6232], ["C", 0.1655, 0.6701, 0.6087], ["C", 0.3303, 0.0028, 0.6081], ["C", 0.1638, 0.1691, 0.6078], ["C", 0.3323, 0.5046, 0.608], ["C", 0.4982, 0.8352, 0.6082], ["C", 0.4973, 0.3351, 0.6083], ["C", 0.6637, 0.6696, 0.6082], ["C", 0.8307, 0.003, 0.6079], ["C", 0.6656, 0.1665, 0.6082], ["C", 0.8313, 0.5015, 0.6073], ["C", 0.9955, 0.8337, 0.6083], ["C", 0.9994, 0.3376, 0.6076], ["Si", 0.1666, 0.6672, 0.5652], ["Si", 0.3327, 0.0005, 0.5648], ["Si", 0.1661, 0.167, 0.5648], ["Si", 0.3334, 0.5014, 0.5649], ["Si", 0.4998, 0.8333, 0.5651], ["Si", 0.4994, 0.3338, 0.5649], ["Si", 0.6662, 0.6674, 0.5653], ["Si", 0.8326, 0.0004, 0.5651], ["Si", 0.6668, 0.1662, 0.5649], ["Si", 0.8331, 0.5004, 0.5647], ["Si", 0.9988, 0.833, 0.5651], ["Si", 0.9997, 0.3338, 0.5648], ["C", 0.1667, 0.5, 0.5505], ["C", 0.3333, 0.8333, 0.5505], ["C", 0.1667, 1.0, 0.5505], ["C", 0.3333, 0.3333, 0.5505], ["C", 0.5, 0.6667, 0.5505], ["C", 0.5, 0.1667, 0.5505], ["C", 0.6667, 0.5, 0.5505], ["C", 0.8333, 0.8333, 0.5505], ["C", 0.6667, 1.0, 0.5505], ["C", 0.8333, 0.3333, 0.5505], ["C", 0.0, 0.6667, 0.5505], ["C", 0.0, 0.1667, 0.5505], ["Si", 0.1667, 0.5, 0.5075], ["Si", 0.3333, 0.8333, 0.5075], ["Si", 0.1667, 1.0, 0.5075], ["Si", 0.3333, 0.3333, 0.5075], ["Si", 0.5, 0.6667, 0.5075], ["Si", 0.5, 0.1667, 0.5075], ["Si", 0.6667, 0.5, 0.5075], ["Si", 0.8333, 0.8333, 0.5075], ["Si", 0.6667, 1.0, 0.5075], ["Si", 0.8333, 0.3333, 0.5075], ["Si", 0.0, 0.6667, 0.5075], ["Si", 0.0, 0.1667, 0.5075], ["C", 0.1667, 0.6667, 0.4932], ["C", 0.3333, 0.0, 0.4932], ["C", 0.1667, 0.1667, 0.4932], ["C", 0.3333, 0.5, 0.4932], ["C", 0.5, 0.8333, 0.4932], ["C", 0.5, 0.3333, 0.4932], ["C", 0.6667, 0.6667, 0.4932], ["C", 0.8333, 0.0, 0.4932], ["C", 0.6667, 0.1667, 0.4932], ["C", 0.8333, 0.5, 0.4932], ["C", 0.0, 0.8333, 0.4932], ["C", 0.0, 0.3333, 0.4932], ["Si", 0.1667, 0.6667, 0.4504], ["Si", 0.3333, 0.0, 0.4504], ["Si", 0.1667, 0.1667, 0.4504], ["Si", 0.3333, 0.5, 0.4504], ["Si", 0.5, 0.8333, 0.4504], ["Si", 0.5, 0.3333, 0.4504], ["Si", 0.6667, 0.6667, 0.4504], ["Si", 0.8333, 0.0, 0.4504], ["Si", 0.6667, 0.1667, 0.4504], ["Si", 0.8333, 0.5, 0.4504], ["Si", 0.0, 0.8333, 0.4504], ["Si", 0.0, 0.3333, 0.4504], ["C", 1.0, 0.5, 0.4363], ["C", 0.1667, 0.8333, 0.4363], ["C", 0.0, 0.0, 0.4363], ["C", 0.1667, 0.3333, 0.4363], ["C", 0.3333, 0.6667, 0.4363], ["C", 0.3333, 0.1667, 0.4363], ["C", 0.5, 0.5, 0.4363], ["C", 0.6667, 0.8333, 0.4363], ["C", 0.5, 1.0, 0.4363], ["C", 0.6667, 0.3333, 0.4363], ["C", 0.8333, 0.6667, 0.4363], ["C", 0.8333, 0.1667, 0.4363], ["Si", 1.0, 0.5, 0.3933], ["Si", 0.1667, 0.8333, 0.3933], ["Si", 0.0, 0.0, 0.3933], ["Si", 0.1667, 0.3333, 0.3933], ["Si", 0.3333, 0.6667, 0.3933], ["Si", 0.3333, 0.1667, 0.3933], ["Si", 0.5, 0.5, 0.3933], ["Si", 0.6667, 0.8333, 0.3933], ["Si", 0.5, 1.0, 0.3933], ["Si", 0.6667, 0.3333, 0.3933], ["Si", 0.8333, 0.6667, 0.3933], ["Si", 0.8333, 0.1667, 0.3933], ["C", 0.1667, 0.6667, 0.379], ["C", 0.3333, 0.0, 0.379], ["C", 0.1667, 0.1667, 0.379], ["C", 0.3333, 0.5, 0.379], ["C", 0.5, 0.8333, 0.379], ["C", 0.5, 0.3333, 0.379], ["C", 0.6667, 0.6667, 0.379], ["C", 0.8333, 0.0, 0.379], ["C", 0.6667, 0.1667, 0.379], ["C", 0.8333, 0.5, 0.379], ["C", 0.0, 0.8333, 0.379], ["C", 0.0, 0.3333, 0.379], ["H", 0.1667, 0.6667, 0.3547], ["H", 0.3333, 0.0, 0.3547], ["H", 0.1667, 0.1667, 0.3547], ["H", 0.3333, 0.5, 0.3547], ["H", 0.5, 0.8333, 0.3547], ["H", 0.5, 0.3333, 0.3547], ["H", 0.6667, 0.6667, 0.3547], ["H", 0.8333, 0.0, 0.3547], ["H", 0.6667, 0.1667, 0.3547], ["H", 0.8333, 0.5, 0.3547], ["H", 0.0, 0.8333, 0.3547], ["H", 0.0, 0.3333, 0.3547], ["Si", 0.9977, 0.5023, 0.0002], ["Si", 0.1646, 0.8323, 0.9997], ["Si", 0.9999, 0.0054, 0.9992], ["Si", 0.1709, 0.3369, 1.0], ["Si", 0.3327, 0.6677, 0.9984], ["Si", 0.3341, 0.1684, 0.0005], ["Si", 0.5015, 0.5014, 0.9995], ["Si", 0.6647, 0.8346, 0.9978], ["Si", 0.5003, 0.0005, 0.9988], ["Si", 0.6672, 0.333, 0.0012], ["Si", 0.8318, 0.6703, 0.0001], ["Si", 0.8344, 0.1677, 0.0008], ["C", 0.1653, 0.667, 0.0141], ["C", 0.3321, 0.0001, 0.0136], ["C", 0.1671, 0.1684, 0.014], ["C", 0.3349, 0.502, 0.0138], ["C", 0.4994, 0.834, 0.0137], ["C", 0.5004, 0.3338, 0.0144], ["C", 0.666, 0.6689, 0.0137], ["C", 0.8327, 0.0005, 0.0139], ["C", 0.6673, 0.1666, 0.0145], ["C", 0.8324, 0.503, 0.0144], ["C", 0.9997, 0.8371, 0.0132], ["C", 0.002, 0.3361, 0.0136], ["Si", 0.1667, 0.6669, 0.0569], ["Si", 0.3332, 0.9997, 0.0568], ["Si", 0.1666, 0.1668, 0.0571], ["Si", 0.3338, 0.5007, 0.0568], ["Si", 0.5, 0.8334, 0.0565], ["Si", 0.5, 0.3334, 0.0572], ["Si", 0.6662, 0.6672, 0.0568], ["Si", 0.8328, 0.9996, 0.0569], ["Si", 0.6665, 0.166, 0.0572], ["Si", 0.8332, 0.5008, 0.0573], ["Si", 0.9999, 0.8342, 0.0568], ["Si", 0.0007, 0.3341, 0.057], ["C", 0.1667, 0.5, 0.0713], ["C", 0.3333, 0.8333, 0.0713], ["C", 0.1667, 1.0, 0.0713], ["C", 0.3333, 0.3333, 0.0713], ["C", 0.5, 0.6667, 0.0713], ["C", 0.5, 0.1667, 0.0713], ["C", 0.6667, 0.5, 0.0713], ["C", 0.8333, 0.8333, 0.0713], ["C", 0.6667, 1.0, 0.0713], ["C", 0.8333, 0.3333, 0.0713], ["C", 0.0, 0.6667, 0.0713], ["C", 0.0, 0.1667, 0.0713], ["Si", 0.1667, 0.5, 0.1143], ["Si", 0.3333, 0.8333, 0.1143], ["Si", 0.1667, 1.0, 0.1143], ["Si", 0.3333, 0.3333, 0.1143], ["Si", 0.5, 0.6667, 0.1143], ["Si", 0.5, 0.1667, 0.1143], ["Si", 0.6667, 0.5, 0.1143], ["Si", 0.8333, 0.8333, 0.1143], ["Si", 0.6667, 1.0, 0.1143], ["Si", 0.8333, 0.3333, 0.1143], ["Si", 0.0, 0.6667, 0.1143], ["Si", 0.0, 0.1667, 0.1143], ["C", 0.1667, 0.6667, 0.1286], ["C", 0.3333, 0.0, 0.1286], ["C", 0.1667, 0.1667, 0.1286], ["C", 0.3333, 0.5, 0.1286], ["C", 0.5, 0.8333, 0.1286], ["C", 0.5, 0.3333, 0.1286], ["C", 0.6667, 0.6667, 0.1286], ["C", 0.8333, 0.0, 0.1286], ["C", 0.6667, 0.1667, 0.1286], ["C", 0.8333, 0.5, 0.1286], ["C", 0.0, 0.8333, 0.1286], ["C", 0.0, 0.3333, 0.1286], ["Si", 0.1667, 0.6667, 0.1714], ["Si", 0.3333, 0.0, 0.1714], ["Si", 0.1667, 0.1667, 0.1714], ["Si", 0.3333, 0.5, 0.1714], ["Si", 0.5, 0.8333, 0.1714], ["Si", 0.5, 0.3333, 0.1714], ["Si", 0.6667, 0.6667, 0.1714], ["Si", 0.8333, 0.0, 0.1714], ["Si", 0.6667, 0.1667, 0.1714], ["Si", 0.8333, 0.5, 0.1714], ["Si", 0.0, 0.8333, 0.1714], ["Si", 0.0, 0.3333, 0.1714], ["C", 1.0, 0.5, 0.1856], ["C", 0.1667, 0.8333, 0.1856], ["C", 0.0, 0.0, 0.1856], ["C", 0.1667, 0.3333, 0.1856], ["C", 0.3333, 0.6667, 0.1856], ["C", 0.3333, 0.1667, 0.1856], ["C", 0.5, 0.5, 0.1856], ["C", 0.6667, 0.8333, 0.1856], ["C", 0.5, 1.0, 0.1856], ["C", 0.6667, 0.3333, 0.1856], ["C", 0.8333, 0.6667, 0.1856], ["C", 0.8333, 0.1667, 0.1856], ["Si", 1.0, 0.5, 0.2285], ["Si", 0.1667, 0.8333, 0.2285], ["Si", 0.0, 0.0, 0.2285], ["Si", 0.1667, 0.3333, 0.2285], ["Si", 0.3333, 0.6667, 0.2285], ["Si", 0.3333, 0.1667, 0.2285], ["Si", 0.5, 0.5, 0.2285], ["Si", 0.6667, 0.8333, 0.2285], ["Si", 0.5, 1.0, 0.2285], ["Si", 0.6667, 0.3333, 0.2285], ["Si", 0.8333, 0.6667, 0.2285], ["Si", 0.8333, 0.1667, 0.2285], ["C", 0.1667, 0.6667, 0.2428], ["C", 0.3333, 0.0, 0.2428], ["C", 0.1667, 0.1667, 0.2428], ["C", 0.3333, 0.5, 0.2428], ["C", 0.5, 0.8333, 0.2428], ["C", 0.5, 0.3333, 0.2428], ["C", 0.6667, 0.6667, 0.2428], ["C", 0.8333, 0.0, 0.2428], ["C", 0.6667, 0.1667, 0.2428], ["C", 0.8333, 0.5, 0.2428], ["C", 0.0, 0.8333, 0.2428], ["C", 0.0, 0.3333, 0.2428], ["H", 0.1667, 0.6667, 0.2671], ["H", 0.3333, 0.0, 0.2671], ["H", 0.1667, 0.1667, 0.2671], ["H", 0.3333, 0.5, 0.2671], ["H", 0.5, 0.8333, 0.2671], ["H", 0.5, 0.3333, 0.2671], ["H", 0.6667, 0.6667, 0.2671], ["H", 0.8333, 0.0, 0.2671], ["H", 0.6667, 0.1667, 0.2671], ["H", 0.8333, 0.5, 0.2671], ["H", 0.0, 0.8333, 0.2671], ["H", 0.0, 0.3333, 0.2671], ["Sc", 0.4776, 0.4883, 0.755], ["O", 0.1684, 0.5092, 0.9023], ["O", 0.6803, 0.8121, 0.7242], ["Sc", 0.1425, 0.0031, 0.6869], ["O", 0.2548, 0.0034, 0.7898], ["O", 0.8129, 0.6457, 0.6594], ["O", 0.9674, 0.754, 0.7782], ["O", 0.1603, 0.8282, 0.962], ["N", 0.405, 0.2794, 0.7644], ["O", 0.7572, 0.6924, 0.8391], ["Sc", 0.155, 0.8202, 0.811], ["Sc", 0.5235, 0.6743, 0.6886], ["O", 0.1683, 0.8492, 0.6598], ["N", 0.1593, 0.1794, 0.7156], ["Sc", 0.3234, 0.6322, 0.8116], ["O", 0.8976, 0.2673, 0.9074], ["Hf", 0.4626, 0.1481, 0.7439], ["Hf", 0.5866, 0.9076, 0.7445], ["O", 0.3141, 0.1708, 0.6602], ["N", 0.2865, 0.9833, 0.7205], ["O", 0.4144, 0.7823, 0.719], ["O", 0.8886, 0.609, 0.7201], ["Hf", 0.9097, 0.6954, 0.8695], ["O", 0.6847, 0.3372, 0.9065], ["Sc", 0.0215, 0.3689, 0.6844], ["Sc", 0.7844, 0.3177, 0.8186], ["N", 0.5708, 0.1764, 0.8395], ["O", 0.4624, 0.4165, 0.8896], ["N", 0.97, 0.6011, 0.9036], ["Sc", 0.7821, 0.0782, 0.8758], ["N", 0.6384, 0.2736, 0.7179], ["O", 0.8994, 0.244, 0.7888], ["Sc", 0.7954, 0.7187, 0.738], ["N", 0.349, 0.1054, 0.8936], ["O", 0.4986, 0.4889, 0.9625], ["Sc", 0.2662, 0.6032, 0.7462], ["O", 0.1915, 0.2718, 0.9048], ["N", 0.7437, 0.0844, 0.7198], ["Sc", 0.2959, 0.1989, 0.8031], ["O", 0.486, 0.4986, 0.6599], ["Hf", 0.1618, 0.6549, 0.9329], ["O", 0.5857, 0.0833, 0.7703], ["Sc", 0.7257, 0.4891, 0.6903], ["O", 0.4641, 0.6707, 0.8966], ["Sc", 0.8142, 0.5066, 0.9373], ["Sc", 0.367, 0.3394, 0.9358], ["Hf", 0.9792, 0.5743, 0.7557], ["N", 0.6442, 0.9193, 0.8454], ["O", 0.9909, 0.0008, 0.6588], ["Sc", 0.7888, 0.6022, 0.8028], ["O", 0.3328, 0.1712, 0.9625], ["O", 0.7682, 0.7276, 0.8964], ["Hf", 0.5302, 0.2762, 0.8765], ["O", 0.8328, 0.6765, 0.9621], ["O", 0.9377, 0.0295, 0.9009], ["Sc", 0.321, 0.849, 0.6862], ["O", 0.609, 0.5514, 0.7152], ["O", 0.4872, 0.0013, 0.6599], ["N", 0.8487, 0.1839, 0.6628], ["N", 0.0414, 0.4354, 0.733], ["Sc", 0.7932, 0.2538, 0.7503], ["Hf", 0.9861, 0.4452, 0.8756], ["Sc", 0.5358, 0.9746, 0.8138], ["O", 0.9642, 0.9037, 0.72], ["Sc", 0.3246, 0.9959, 0.9377], ["O", 0.1044, 0.1513, 0.7831], ["O", 0.9963, 0.5025, 0.6596], ["O", 0.1705, 0.3488, 0.659], ["O", 0.6616, 0.63, 0.7749], ["O", 0.1745, 0.6737, 0.7811], ["Hf", 0.0102, 0.1963, 0.9329], ["O", 0.9859, 0.5091, 0.9626], ["Hf", 0.6198, 0.7335, 0.8626], ["O", 0.4427, 0.5823, 0.8404], ["Hf", 0.6631, 0.1556, 0.6836], ["N", 0.2773, 0.4712, 0.7801], ["O", 0.9005, 0.2561, 0.8479], ["Sc", 0.0635, 0.286, 0.8164], ["N", 0.5034, 0.0079, 0.9599], ["Sc", 0.8298, 0.8404, 0.9361], ["O", 0.8463, 0.175, 0.9631], ["O", 0.2045, 0.2326, 0.8431], ["Hf", 0.4959, 0.8244, 0.9332], ["Sc", 0.1522, 0.0872, 0.877], ["O", 0.995, 0.018, 0.961], ["O", 0.0792, 0.8806, 0.8533], ["Sc", 0.4257, 0.9486, 0.8753], ["Sc", 0.6849, 0.1739, 0.9353], ["O", 0.1766, 0.3268, 0.9621], ["O", 0.3364, 0.4897, 0.7195], ["N", 0.6674, 0.8359, 0.9589], ["N", 0.312, 0.8311, 0.9107], ["Sc", 0.1395, 0.2994, 0.7487], ["O", 0.6656, 0.326, 0.6581], ["N", 0.667, 0.8413, 0.6629], ["N", 0.8047, 0.4357, 0.7787], ["N", 0.3247, 0.6683, 0.9602], ["Sc", 0.313, 0.3326, 0.687], ["Sc", 0.1245, 0.007, 0.7507], ["O", 0.3346, 0.8348, 0.8324], ["O", 0.4836, 0.7981, 0.7829], ["O", 0.1602, 0.4788, 0.844], ["O", 0.3412, 0.685, 0.6614], ["Sc", 0.8317, 0.9781, 0.6908], ["Hf", 0.3101, 0.4745, 0.8771], ["N", 0.8882, 0.5234, 0.8425], ["O", 0.6783, 0.3331, 0.9641], ["N", 0.6093, 0.0117, 0.9031]]}, "structure_after_r2scan": {"lattice_angstrom": [[9.228, 5.328, 0.0], [-9.228, 5.328, 0.0], [0.0, 0.0, 44.072]], "sites_fractional": [["Si", 0.9979, 0.5015, 0.6223], ["Si", 0.1636, 0.8338, 0.622], ["Si", 0.9967, 0.9993, 0.6215], ["Si", 0.1674, 0.336, 0.6208], ["Si", 0.3338, 0.6688, 0.6234], ["Si", 0.3304, 0.1674, 0.6223], ["Si", 0.4991, 0.5013, 0.6219], ["Si", 0.6668, 0.8348, 0.6238], ["Si", 0.4968, 0.9979, 0.6207], ["Si", 0.6666, 0.3324, 0.6208], ["Si", 0.8284, 0.663, 0.6231], ["Si", 0.8384, 0.1689, 0.6231], ["C", 0.1663, 0.668, 0.6087], ["C", 0.3314, 0.001, 0.608], ["C", 0.1649, 0.1672, 0.6076], ["C", 0.3334, 0.5026, 0.6078], ["C", 0.4991, 0.8333, 0.608], ["C", 0.4987, 0.3332, 0.6083], ["C", 0.6651, 0.6674, 0.6081], ["C", 0.8326, 0.0009, 0.6079], ["C", 0.6667, 0.1647, 0.6081], ["C", 0.8321, 0.4994, 0.6074], ["C", 0.997, 0.8318, 0.6084], ["C", 0.0009, 0.336, 0.6077], ["Si", 0.1667, 0.6668, 0.5652], ["Si", 0.3328, 0.0002, 0.5648], ["Si", 0.1662, 0.1667, 0.5647], ["Si", 0.3335, 0.5011, 0.5649], ["Si", 0.4999, 0.8329, 0.565], ["Si", 0.4997, 0.3334, 0.5649], ["Si", 0.6664, 0.6669, 0.5652], ["Si", 0.8329, 0.0, 0.565], ["Si", 0.667, 0.1659, 0.5649], ["Si", 0.8332, 0.5001, 0.5648], ["Si", 0.999, 0.8325, 0.5651], ["Si", 0.9999, 0.3336, 0.5648], ["C", 0.1667, 0.5, 0.5505], ["C", 0.3333, 0.8333, 0.5505], ["C", 0.1667, 1.0, 0.5505], ["C", 0.3333, 0.3333, 0.5505], ["C", 0.5, 0.6667, 0.5505], ["C", 0.5, 0.1667, 0.5505], ["C", 0.6667, 0.5, 0.5505], ["C", 0.8333, 0.8333, 0.5505], ["C", 0.6667, 1.0, 0.5505], ["C", 0.8333, 0.3333, 0.5505], ["C", 0.0, 0.6667, 0.5505], ["C", 0.0, 0.1667, 0.5505], ["Si", 0.1667, 0.5, 0.5075], ["Si", 0.3333, 0.8333, 0.5075], ["Si", 0.1667, 1.0, 0.5075], ["Si", 0.3333, 0.3333, 0.5075], ["Si", 0.5, 0.6667, 0.5075], ["Si", 0.5, 0.1667, 0.5075], ["Si", 0.6667, 0.5, 0.5075], ["Si", 0.8333, 0.8333, 0.5075], ["Si", 0.6667, 1.0, 0.5075], ["Si", 0.8333, 0.3333, 0.5075], ["Si", 0.0, 0.6667, 0.5075], ["Si", 0.0, 0.1667, 0.5075], ["C", 0.1667, 0.6667, 0.4932], ["C", 0.3333, 0.0, 0.4932], ["C", 0.1667, 0.1667, 0.4932], ["C", 0.3333, 0.5, 0.4932], ["C", 0.5, 0.8333, 0.4932], ["C", 0.5, 0.3333, 0.4932], ["C", 0.6667, 0.6667, 0.4932], ["C", 0.8333, 0.0, 0.4932], ["C", 0.6667, 0.1667, 0.4932], ["C", 0.8333, 0.5, 0.4932], ["C", 0.0, 0.8333, 0.4932], ["C", 0.0, 0.3333, 0.4932], ["Si", 0.1667, 0.6667, 0.4504], ["Si", 0.3333, 0.0, 0.4504], ["Si", 0.1667, 0.1667, 0.4504], ["Si", 0.3333, 0.5, 0.4504], ["Si", 0.5, 0.8333, 0.4504], ["Si", 0.5, 0.3333, 0.4504], ["Si", 0.6667, 0.6667, 0.4504], ["Si", 0.8333, 0.0, 0.4504], ["Si", 0.6667, 0.1667, 0.4504], ["Si", 0.8333, 0.5, 0.4504], ["Si", 0.0, 0.8333, 0.4504], ["Si", 0.0, 0.3333, 0.4504], ["C", 1.0, 0.5, 0.4363], ["C", 0.1667, 0.8333, 0.4363], ["C", 0.0, 0.0, 0.4363], ["C", 0.1667, 0.3333, 0.4363], ["C", 0.3333, 0.6667, 0.4363], ["C", 0.3333, 0.1667, 0.4363], ["C", 0.5, 0.5, 0.4363], ["C", 0.6667, 0.8333, 0.4363], ["C", 0.5, 1.0, 0.4363], ["C", 0.6667, 0.3333, 0.4363], ["C", 0.8333, 0.6667, 0.4363], ["C", 0.8333, 0.1667, 0.4363], ["Si", 1.0, 0.5, 0.3933], ["Si", 0.1667, 0.8333, 0.3933], ["Si", 0.0, 0.0, 0.3933], ["Si", 0.1667, 0.3333, 0.3933], ["Si", 0.3333, 0.6667, 0.3933], ["Si", 0.3333, 0.1667, 0.3933], ["Si", 0.5, 0.5, 0.3933], ["Si", 0.6667, 0.8333, 0.3933], ["Si", 0.5, 1.0, 0.3933], ["Si", 0.6667, 0.3333, 0.3933], ["Si", 0.8333, 0.6667, 0.3933], ["Si", 0.8333, 0.1667, 0.3933], ["C", 0.1667, 0.6667, 0.379], ["C", 0.3333, 0.0, 0.379], ["C", 0.1667, 0.1667, 0.379], ["C", 0.3333, 0.5, 0.379], ["C", 0.5, 0.8333, 0.379], ["C", 0.5, 0.3333, 0.379], ["C", 0.6667, 0.6667, 0.379], ["C", 0.8333, 0.0, 0.379], ["C", 0.6667, 0.1667, 0.379], ["C", 0.8333, 0.5, 0.379], ["C", 0.0, 0.8333, 0.379], ["C", 0.0, 0.3333, 0.379], ["H", 0.1667, 0.6667, 0.3547], ["H", 0.3333, 0.0, 0.3547], ["H", 0.1667, 0.1667, 0.3547], ["H", 0.3333, 0.5, 0.3547], ["H", 0.5, 0.8333, 0.3547], ["H", 0.5, 0.3333, 0.3547], ["H", 0.6667, 0.6667, 0.3547], ["H", 0.8333, 0.0, 0.3547], ["H", 0.6667, 0.1667, 0.3547], ["H", 0.8333, 0.5, 0.3547], ["H", 0.0, 0.8333, 0.3547], ["H", 0.0, 0.3333, 0.3547], ["Si", 0.9983, 0.5002, 0.0002], ["Si", 0.1647, 0.8293, 0.9996], ["Si", 0.0005, 0.002, 0.9995], ["Si", 0.1714, 0.334, 1.0], ["Si", 0.3334, 0.6647, 0.9985], ["Si", 0.3345, 0.1655, 0.0005], ["Si", 0.5017, 0.4986, 0.9995], ["Si", 0.6668, 0.8322, 0.9979], ["Si", 0.5021, 0.9983, 0.9986], ["Si", 0.6679, 0.3306, 0.0008], ["Si", 0.8322, 0.6667, 0.0002], ["Si", 0.8363, 0.166, 0.0006], ["C", 0.166, 0.6649, 0.014], ["C", 0.3331, 0.9977, 0.0133], ["C", 0.1676, 0.1659, 0.014], ["C", 0.3353, 0.4994, 0.0138], ["C", 0.5007, 0.8319, 0.0135], ["C", 0.5011, 0.3315, 0.0142], ["C", 0.6666, 0.6661, 0.0137], ["C", 0.8339, 0.9989, 0.0139], ["C", 0.6687, 0.1649, 0.0142], ["C", 0.8328, 0.5003, 0.0144], ["C", 0.0001, 0.8343, 0.0132], ["C", 0.0031, 0.3345, 0.0134], ["Si", 0.1667, 0.6664, 0.0569], ["Si", 0.3333, 0.9992, 0.0567], ["Si", 0.1666, 0.1664, 0.0571], ["Si", 0.3337, 0.5001, 0.0568], ["Si", 0.5002, 0.833, 0.0564], ["Si", 0.5001, 0.333, 0.0571], ["Si", 0.6662, 0.6666, 0.0567], ["Si", 0.8329, 0.9993, 0.0568], ["Si", 0.6667, 0.1657, 0.057], ["Si", 0.8331, 0.5003, 0.0572], ["Si", 0.9999, 0.8337, 0.0568], ["Si", 0.0009, 0.3339, 0.0569], ["C", 0.1667, 0.5, 0.0713], ["C", 0.3333, 0.8333, 0.0713], ["C", 0.1667, 1.0, 0.0713], ["C", 0.3333, 0.3333, 0.0713], ["C", 0.5, 0.6667, 0.0713], ["C", 0.5, 0.1667, 0.0713], ["C", 0.6667, 0.5, 0.0713], ["C", 0.8333, 0.8333, 0.0713], ["C", 0.6667, 1.0, 0.0713], ["C", 0.8333, 0.3333, 0.0713], ["C", 0.0, 0.6667, 0.0713], ["C", 0.0, 0.1667, 0.0713], ["Si", 0.1667, 0.5, 0.1143], ["Si", 0.3333, 0.8333, 0.1143], ["Si", 0.1667, 1.0, 0.1143], ["Si", 0.3333, 0.3333, 0.1143], ["Si", 0.5, 0.6667, 0.1143], ["Si", 0.5, 0.1667, 0.1143], ["Si", 0.6667, 0.5, 0.1143], ["Si", 0.8333, 0.8333, 0.1143], ["Si", 0.6667, 1.0, 0.1143], ["Si", 0.8333, 0.3333, 0.1143], ["Si", 0.0, 0.6667, 0.1143], ["Si", 0.0, 0.1667, 0.1143], ["C", 0.1667, 0.6667, 0.1286], ["C", 0.3333, 0.0, 0.1286], ["C", 0.1667, 0.1667, 0.1286], ["C", 0.3333, 0.5, 0.1286], ["C", 0.5, 0.8333, 0.1286], ["C", 0.5, 0.3333, 0.1286], ["C", 0.6667, 0.6667, 0.1286], ["C", 0.8333, 0.0, 0.1286], ["C", 0.6667, 0.1667, 0.1286], ["C", 0.8333, 0.5, 0.1286], ["C", 0.0, 0.8333, 0.1286], ["C", 0.0, 0.3333, 0.1286], ["Si", 0.1667, 0.6667, 0.1714], ["Si", 0.3333, 0.0, 0.1714], ["Si", 0.1667, 0.1667, 0.1714], ["Si", 0.3333, 0.5, 0.1714], ["Si", 0.5, 0.8333, 0.1714], ["Si", 0.5, 0.3333, 0.1714], ["Si", 0.6667, 0.6667, 0.1714], ["Si", 0.8333, 0.0, 0.1714], ["Si", 0.6667, 0.1667, 0.1714], ["Si", 0.8333, 0.5, 0.1714], ["Si", 0.0, 0.8333, 0.1714], ["Si", 0.0, 0.3333, 0.1714], ["C", 1.0, 0.5, 0.1856], ["C", 0.1667, 0.8333, 0.1856], ["C", 0.0, 0.0, 0.1856], ["C", 0.1667, 0.3333, 0.1856], ["C", 0.3333, 0.6667, 0.1856], ["C", 0.3333, 0.1667, 0.1856], ["C", 0.5, 0.5, 0.1856], ["C", 0.6667, 0.8333, 0.1856], ["C", 0.5, 1.0, 0.1856], ["C", 0.6667, 0.3333, 0.1856], ["C", 0.8333, 0.6667, 0.1856], ["C", 0.8333, 0.1667, 0.1856], ["Si", 1.0, 0.5, 0.2285], ["Si", 0.1667, 0.8333, 0.2285], ["Si", 0.0, 0.0, 0.2285], ["Si", 0.1667, 0.3333, 0.2285], ["Si", 0.3333, 0.6667, 0.2285], ["Si", 0.3333, 0.1667, 0.2285], ["Si", 0.5, 0.5, 0.2285], ["Si", 0.6667, 0.8333, 0.2285], ["Si", 0.5, 1.0, 0.2285], ["Si", 0.6667, 0.3333, 0.2285], ["Si", 0.8333, 0.6667, 0.2285], ["Si", 0.8333, 0.1667, 0.2285], ["C", 0.1667, 0.6667, 0.2428], ["C", 0.3333, 0.0, 0.2428], ["C", 0.1667, 0.1667, 0.2428], ["C", 0.3333, 0.5, 0.2428], ["C", 0.5, 0.8333, 0.2428], ["C", 0.5, 0.3333, 0.2428], ["C", 0.6667, 0.6667, 0.2428], ["C", 0.8333, 0.0, 0.2428], ["C", 0.6667, 0.1667, 0.2428], ["C", 0.8333, 0.5, 0.2428], ["C", 0.0, 0.8333, 0.2428], ["C", 0.0, 0.3333, 0.2428], ["H", 0.1667, 0.6667, 0.2671], ["H", 0.3333, 0.0, 0.2671], ["H", 0.1667, 0.1667, 0.2671], ["H", 0.3333, 0.5, 0.2671], ["H", 0.5, 0.8333, 0.2671], ["H", 0.5, 0.3333, 0.2671], ["H", 0.6667, 0.6667, 0.2671], ["H", 0.8333, 0.0, 0.2671], ["H", 0.6667, 0.1667, 0.2671], ["H", 0.8333, 0.5, 0.2671], ["H", 0.0, 0.8333, 0.2671], ["H", 0.0, 0.3333, 0.2671], ["Sc", 0.4815, 0.4725, 0.7539], ["O", 0.1714, 0.5008, 0.9023], ["O", 0.6856, 0.8019, 0.7239], ["Sc", 0.1474, 0.9998, 0.6866], ["O", 0.2684, 0.9863, 0.7883], ["O", 0.8162, 0.6441, 0.6595], ["O", 0.9679, 0.7312, 0.7804], ["O", 0.1606, 0.8226, 0.9618], ["N", 0.4328, 0.2737, 0.7675], ["O", 0.7583, 0.6747, 0.8388], ["Sc", 0.1587, 0.806, 0.8105], ["Sc", 0.5278, 0.6666, 0.6884], ["O", 0.1723, 0.8466, 0.6598], ["N", 0.1715, 0.1793, 0.7173], ["Sc", 0.326, 0.6166, 0.8107], ["O", 0.9004, 0.254, 0.9063], ["Hf", 0.478, 0.1419, 0.7446], ["Hf", 0.5908, 0.8947, 0.7445], ["O", 0.3153, 0.1675, 0.6599], ["N", 0.3015, 0.9862, 0.7194], ["O", 0.4191, 0.778, 0.719], ["O", 0.9004, 0.6048, 0.721], ["Hf", 0.9123, 0.6818, 0.8689], ["O", 0.6882, 0.3274, 0.906], ["Sc", 0.0252, 0.3643, 0.6835], ["Sc", 0.7848, 0.3012, 0.8189], ["N", 0.5658, 0.1673, 0.838], ["O", 0.467, 0.4081, 0.8895], ["N", 0.9718, 0.5883, 0.903], ["Sc", 0.7883, 0.0648, 0.8756], ["N", 0.6522, 0.2696, 0.7182], ["O", 0.9347, 0.2335, 0.7837], ["Sc", 0.8032, 0.7111, 0.7381], ["N", 0.3553, 0.0968, 0.8939], ["O", 0.499, 0.485, 0.9625], ["Sc", 0.2707, 0.5882, 0.7446], ["O", 0.1946, 0.2626, 0.9047], ["N", 0.7431, 0.0711, 0.7187], ["Sc", 0.3161, 0.1792, 0.8046], ["O", 0.4867, 0.4949, 0.6594], ["Hf", 0.163, 0.6461, 0.9328], ["O", 0.6002, 0.0736, 0.7709], ["Sc", 0.7418, 0.4863, 0.6902], ["O", 0.4693, 0.665, 0.8963], ["Sc", 0.8152, 0.5009, 0.937], ["Sc", 0.3679, 0.333, 0.9364], ["Hf", 0.985, 0.5621, 0.7565], ["N", 0.6527, 0.9083, 0.8447], ["O", 0.9953, 0.9982, 0.6589], ["Sc", 0.7845, 0.5795, 0.8026], ["O", 0.3336, 0.1653, 0.9625], ["O", 0.7729, 0.7165, 0.8963], ["Hf", 0.5339, 0.2682, 0.8763], ["O", 0.8333, 0.6701, 0.9622], ["O", 0.9428, 0.0182, 0.9009], ["Sc", 0.3266, 0.845, 0.6857], ["O", 0.6205, 0.5434, 0.7145], ["O", 0.4889, 0.9967, 0.6594], ["N", 0.8514, 0.1782, 0.6627], ["N", 0.0466, 0.4266, 0.7319], ["Sc", 0.8016, 0.2413, 0.7495], ["Hf", 0.9885, 0.43, 0.8756], ["Sc", 0.5362, 0.9576, 0.8138], ["O", 0.9747, 0.9001, 0.7209], ["Sc", 0.3264, 0.9882, 0.9382], ["O", 0.1248, 0.1382, 0.7844], ["O", 0.995, 0.4979, 0.6597], ["O", 0.1729, 0.3441, 0.6588], ["O", 0.6646, 0.6153, 0.7741], ["O", 0.1797, 0.6588, 0.7809], ["Hf", 0.0129, 0.1859, 0.9332], ["O", 0.9864, 0.5058, 0.9626], ["Hf", 0.6244, 0.721, 0.8621], ["O", 0.447, 0.5712, 0.8402], ["Hf", 0.6654, 0.1484, 0.6829], ["N", 0.2791, 0.4554, 0.7786], ["O", 0.9044, 0.2397, 0.8461], ["Sc", 0.0778, 0.2699, 0.8167], ["N", 0.5066, 0.002, 0.9595], ["Sc", 0.8326, 0.8316, 0.9362], ["O", 0.8502, 0.1722, 0.9629], ["O", 0.2179, 0.2185, 0.8433], ["Hf", 0.4994, 0.8172, 0.9339], ["Sc", 0.1592, 0.0771, 0.8773], ["O", 0.9962, 0.0109, 0.9611], ["O", 0.0852, 0.8662, 0.8529], ["Sc", 0.4248, 0.9364, 0.8755], ["Sc", 0.6883, 0.1666, 0.9349], ["O", 0.1774, 0.3215, 0.962], ["O", 0.3547, 0.4948, 0.7175], ["N", 0.6724, 0.8322, 0.9588], ["N", 0.313, 0.8226, 0.9109], ["Sc", 0.1197, 0.2786, 0.7516], ["O", 0.6675, 0.3204, 0.6581], ["N", 0.6675, 0.8366, 0.6624], ["N", 0.8123, 0.4169, 0.779], ["N", 0.3267, 0.6625, 0.9601], ["Sc", 0.3164, 0.329, 0.6866], ["Sc", 0.1431, 0.0084, 0.7499], ["O", 0.3376, 0.8187, 0.8325], ["O", 0.4882, 0.7848, 0.7829], ["O", 0.1647, 0.4634, 0.8439], ["O", 0.342, 0.6805, 0.661], ["Sc", 0.8323, 0.9695, 0.69], ["Hf", 0.316, 0.4685, 0.8774], ["N", 0.8835, 0.5024, 0.8429], ["O", 0.679, 0.3284, 0.9637], ["N", 0.6127, 0.0023, 0.9026]]}, "definitions": "The barrier for holes is the channel's valence edge less the insulator's, and that for electrons is the insulator's conduction edge less the channel's. By our own rule, the glass's valence edge passes over one filled level for every 20 anions, which in oxides usually puts it 0.2 to 0.7 eV under the highest, and with nitrogen can put it further. Its conduction edge passes over up to as many empty levels that are spread over fewer than ten atoms.", "run_times": ["r²SCAN and HSE06 on the channel's crystal (8 atoms): 8 s on 16 vCPUs (Intel Xeon).", "melt, quench and vibrations of the glass with PET-MAD, 6 runs (107 atoms): 1,738 to 2,647 s each on 4 vCPUs (AMD EPYC).", "r²SCAN relaxation of the glass in the DFT code, 6 runs (107 atoms): 257 to 616 s each on 16 vCPUs (Intel Xeon).", "levels of the glass in the DFT code, once with HSE06 and twice with dielectric-dependent PBE0, 6 runs (107 atoms): 509 to 854 s each on 16 vCPUs (Intel Xeon).", "melt and quench of the insulator on the channel with PET-MAD, 10 runs (276 atoms): 766 to 2,178 s each on 16 vCPUs (AMD EPYC, Intel Xeon).", "r²SCAN relaxation of the stack in the DFT code, 10 runs (372 atoms): 337 to 952 s each on 16 vCPUs (Intel Xeon)."]}